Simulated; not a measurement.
{"formula": "ScIn2Br5", "space_group": "C2/c", "property": "orbital make-up of the electronic states", "method": {"name": "r²SCAN+rVV10, with Löwdin's projections of the states", "program": "our DFT code", "known_error": "In our tests on 61 crystals, our DFT code and VASP agreed within 0.05 eV on a centre and 1 point on a share nine times in ten, but another choice of orbitals often changes a share by 10 to 60% of itself, and typically moves a centre by 0.1 eV, or by 0.3 for an early metal's d and 0.7 for a metal's p."}, "notes": ["Our DFT code projects the states on free atoms' orbitals, made orthogonal by Löwdin's method, and our own script averages over energy, so counts and shares are approximate.", "A shell's centre is the mean energy of the middle 80% of its filled states, over all its element's atoms, and its marks are the means around their 10% and 90% points. Its count includes its share of the bonds, so a formally empty shell has one too.", "Energies are from the valence-band top, and states are counted down to −17 eV. A shell may have gaps between its marks, so its centre is a mean and needn't be a level. Weight in a distant band can pull a mark far out, and the centre too.", "The shares of the highest filled and the lowest empty state are means over any states that are degenerate with them. Those within 0.3 eV can differ, since a flatter band nearby can outweigh that state.", "The rest of the states lies in shells that aren't named, such as most elements' outer s, or in no orbital, as between the atoms. Most metals' empty p shells aren't projected on, so their neighbours' counts and shares take in part of that weight.", "The d shell of Sc is wide enough to take in part of the neighbours' states, so its weight in the filled states can be too high.", "These states are calculated without spin–orbit coupling, which would split Br 4p and In 5p.", "The remaining notes are on the crystal's structure and ground state.", "The gap of a halide in r²SCAN+rVV10 is typically 25 to 35% too narrow, by our tests."], "caution": "The crystal's structure or ground state is in some doubt; see the notes after the results.", "structure": {"cell": {"a": 17.135, "b": 6.817, "c": 9.832, "beta": 121.86}, "sites": [["Sc", "4a", 0, 0, 0], ["In", "8f", 0.1845, 0.5581, 0.5088], ["Br", "4e", 0, 0.8329, 0.25], ["Br", "8f", 0.074, 0.3198, 0.1609], ["Br", "8f", 0.1671, 0.1419, 0.6115]], "relaxed_in": "r²SCAN+rVV10", "starting_structure": "a calculated one from the Alexandria database"}, "values": {"filled_shells": {"Sc 3d": {"electrons_per_atom": 1.5, "centre_eV": null, "lower_mark_eV": null, "upper_mark_eV": -1.3}, "In 5s": {"electrons_per_atom": 1.8, "centre_eV": -2.5, "lower_mark_eV": -4.9, "upper_mark_eV": -0.2}, "In 5p": {"electrons_per_atom": 0.9, "centre_eV": null, "lower_mark_eV": null, "upper_mark_eV": -1.3}, "Br 4p": {"electrons_per_atom": 5.4, "centre_eV": -2.62, "lower_mark_eV": -4.2, "upper_mark_eV": -1.3}}, "shares_within_0.3_eV_of_the_valence_band_top_percent": {"In 5s": 52, "Br 4p": 42, "Sc 3d": 3, "In 5p": 2, "the rest": 2}, "shares_within_0.3_eV_of_the_conduction_band_bottom_percent": {"Sc 3d": 83, "In 5p": 8, "Br 4p": 5, "In 5s": 1, "the rest": 3}, "shares_of_the_highest_filled_state_percent": {"In 5s": 55, "Br 4p": 42, "In 5p": 1, "the rest": 1}, "shares_of_the_lowest_empty_state_percent": {"Sc 3d": 74, "In 5p": 18, "Br 4p": 3, "In 5s": 1, "the rest": 4}}, "ground_state": {"method": "r²SCAN+rVV10", "program": "our DFT code", "energy_above_hull_meV_per_atom": 15, "magnetic_order": "none"}, "notes_on_the_results": {"notes": ["Part of Sc 3d lies far down, among the s bands, which pull its lower mark down to −9.9 eV, and can pull its centre too, which comes out at −3.15 eV, so neither is given as a value.", "Part of In 5p lies far down, among the s bands, which pull its lower mark down to −14.8 eV, and can pull its centre too, which comes out at −4.53 eV, so neither is given as a value.", "The remaining notes are on the crystal's structure and ground state.", "The crystal's relaxation moved far from the starting structure."]}, "run_times": {"this_property": ["Our DFT code, r²SCAN+rVV10 single point with density of states (16 atoms, 5×5×5 k-mesh, 10×10×10 k-mesh for the density of states): 2.0 min on 16 vCPUs (Intel Xeon)."]}}